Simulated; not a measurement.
{"formula": "CuScHfS4", "space_group": "Imma", "property": "refractive index and optical absorption", "method": {"name": "r²SCAN by independent particles, moved to HSE06's gap, without excitons, local fields, phonons or spin–orbit coupling", "program": "dft", "known_error": "In our tests on 54 crystals with direct gaps over 1.2 eV, it missed the refractive index measured below the gap by 3% on average, while Abbe numbers were about a quarter too high, and absorption near the edge was often only half the measured."}, "notes": ["The onsets share the error of HSE06's gap. In our tests on nine compounds of Cu with an early transition metal, HSE06 was usually too wide, by 0.3 eV on average, and in two such oxides of Ag it was within 0.25.", "The remaining notes are on the crystal's structure and ground state.", "r²SCAN puts Cu's and Ag's filled d levels too high, so such a compound's gap is typically 0.6 to 1.1 eV too narrow, and can close."], "caution": "Some of these results are doubtful; see the notes after them.", "structure": {"cell": {"a": 7.343, "b": 7.343, "c": 10.401}, "sites": [["Cu", "4e", 0, 0.25, 0.6202], ["Sc", "4a", 0, 0, 0], ["Hf", "4c", 0.25, 0.25, 0.25], ["S", "8h", 0, 0.0076, 0.2493], ["S", "8i", 0.2442, 0.25, 0.0066]], "relaxed_in": "r²SCAN", "starting_structure": "a calculated one from the Alexandria database"}, "values": {"refractive_index_at_long_wavelengths": 2.97, "electronic_permittivity": 8.84, "refractive_index_at_589_nm": 3.28, "refractive_index_at_589_nm_by_polarisation": {"along a": 3.29, "along b": 3.27, "along c": 3.26}, "birefringence_at_long_wavelengths": 0.055, "birefringence_at_589_nm": 0.035, "abbe_number": null, "onset_of_direct_absorption_at_1_per_μm_eV": 0.95, "onset_above_band_gap_eV": 0.05, "onset_of_direct_absorption_at_10_per_μm_eV": 2.64, "direct_absorption_at_589_nm_per_μm": 4.8, "efficiency_of_an_ideal_solar_cell_0.5_μm_thick_by_direct_absorption_percent": 27.9}, "ground_state": {"method": "r²SCAN", "program": "dft", "energy_above_hull_meV_per_atom": 0, "magnetic_order": "none"}, "notes_on_the_results": {"notes": ["Every transition is moved up by 0.72 eV, which makes the least direct gap 0.90 eV, as in HSE06. That is also its band gap.", "The transition across r²SCAN's least direct gap, at Γ, is weak: its Kane energy 2|p|²/m is 0.14 eV, as a mean over polarisations (0.42 along a, 0.00 along b and 0.00 along c). The first transition at that point whose mean Kane energy is 1 eV or more lies 1.76 eV higher.", "The polarisations' onsets lie close together: their spread, from where one reaches 1 per μm to where all do, is 0.03 eV.", "Up to 8 eV, the mean ε₂, smoothed, has peaks of 12 at 3.2 eV, 6.4 at 6.1 eV and 7.6 at 7.0 eV.", "Light of 589 nm lies above the direct gap, so the index there is the real part of a complex one, which we haven't tested and which can change fast with the wavelength. The mean index rises by 0.3899 from 656 to 486 nm, for an Abbe number of 5.8, which doesn't count, since the crystal absorbs at or near those wavelengths.", "Sunlight (AM1.5G) offers 52.1 mA/cm² above the band gap of 0.90 eV, of which a film 500 nm thick on a mirror, with no reflection at its front, absorbs 49.6. With only the radiative loss of a perfect absorber with that gap, a film's efficiency would be 27.9%. That is as uncertain as the absorption near the edge.", "The shift exceeds the gap that it corrects, so the strength of the absorption near the edge is uncertain."]}, "run_times": {"this_property": ["HSE06 single point (14 atoms, 4×4×4 k-mesh): 23 s on 16 vCPUs (AMD EPYC).", "HSE06 single point (14 atoms, 4×4×4 k-mesh): 84 s on 16 vCPUs (AMD EPYC).", "HSE06 single point with band energies (14 atoms, 4×4×4 k-mesh, bands at 4 k-points): 48 s on 16 vCPUs (AMD EPYC).", "r²SCAN single point with independent-particle optics, 2 runs (14 atoms, 5×5×5 k-mesh): 28 s (1 k-point for the optics, 38 empty bands) and 13 min (75 empty bands) on 4 vCPUs (AMD EPYC).", "Together these used 94 vCPU-minutes."]}}